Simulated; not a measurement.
{"formula": "ScZr5In3", "space_group": "P6_3/mcm", "property": "electric field gradients and quadrupole couplings", "method": {"name": "r²SCAN", "program": "dft", "known_error": "In our tests on 74 crystals, none a known magnet or with a U, 83 quadrupole couplings lay typically 10% from the measured ones, but small ones can be far off, and in four salts with nearly degenerate d orbitals Fe's Mössbauer splittings were mostly 1.6 to 3 times too large."}, "notes": ["The gradients are for atoms at rest. Vzz is the tensor's principal value of largest size. A coupling is the size of eQVzz/h, for the isotope's tabulated quadrupole moment Q (Stone, IAEA, INDC(NDS)-0833, 2021). A site's number counts its element's sites in the structure's order.", "Spin–orbit coupling is left out, which can move the gradients at and beside In. In our tests it moved some heavy elements' by next to nothing, and Bi's in Bi₂Se₃ by over half.", "The gradients are those of the magnetic state, whose order, uneven filling of the orbitals or slight distortion can give a site a gradient or an asymmetry that the structure's symmetry forbids. Where it makes a site's atoms differ, the largest is given. An NQR line leaves out the hyperfine field of that order, which would split it.", "The remaining notes are on the crystal's structure and ground state.", "r²SCAN can give a metal moments that are too large, or that the real one lacks, and can choose the wrong order."], "caution": "Some of these results are doubtful; see the notes after them.", "structure": {"cell": {"a": 8.773, "c": 6.075}, "sites": [["Sc", "2b", 0, 0, 0], ["Zr", "4d", "1/3", "2/3", 0], ["Zr", "6g", 0.337, 0, 0.25], ["In", "6g", 0.6689, 0, 0.25]], "relaxed_in": "r²SCAN", "starting_structure": "a calculated one from the Alexandria database"}, "values": {"sites": {"Sc": {"Vzz_1e21_V_per_m2": 0.97, "asymmetry": 0.0, "isotope": "45Sc", "quadrupole_coupling_size_MHz": 5.16, "highest_NQR_line_MHz": 1.1}, "Zr1": {"Vzz_1e21_V_per_m2": 3.05, "asymmetry": 0.0, "isotope": "91Zr", "quadrupole_coupling_size_MHz": 13.0, "highest_NQR_line_MHz": 3.89}, "Zr2": {"Vzz_1e21_V_per_m2": 4.05, "asymmetry": 0.98, "isotope": "91Zr", "quadrupole_coupling_size_MHz": 17.2, "highest_NQR_line_MHz": 4.57}, "In": {"Vzz_1e21_V_per_m2": 2.05, "asymmetry": 0.29, "Vzz_axis": "along c (towards a neighbouring Zr)", "isotope": "115In", "quadrupole_coupling_size_MHz": 38.2, "highest_NQR_line_MHz": 6.32}}}, "ground_state": {"method": "r²SCAN", "program": "dft", "energy_above_hull_meV_per_atom": 25, "magnetic_order": "ferromagnetic"}, "notes_on_the_results": {"notes": ["By Löwdin's projections, In's p orbital along the axis of Vzz holds 0.87 electrons, and the two across it 0.92 each on average. These counts move charge from anions to cations, so they compare only between sites with like neighbours, and to about 0.03 electron. In our tests an imbalance of under 0.2 electron followed the gradient poorly.", "At Sc, Zr1 and Zr2, a coarser mesh of k-points may change the gradient by up to a quarter, or by 0.04 × 10²¹ V/m² where it is small.", "Where the asymmetry is near 1, Vzz's sign and axis say little."]}, "run_times": {"this_property": ["r²SCAN single point with electric field gradients, 2 runs (18 atoms, spin-polarised): 48 s (288 k-points) and 91 s (704 k-points) on 16 vCPUs (AMD EPYC).", "r²SCAN single point (18 atoms, 288 k-points, spin-polarised): 55 s on 16 vCPUs (AMD EPYC).", "Together these used 52 vCPU-minutes."]}}